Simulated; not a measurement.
{"formula": "HfTa2P", "space_group": "Cmcm", "property": "surface energy and work function", "of": {"face": "(1 0 0)", "termination": "HfTa2P, with HfTa2P at 1.75 Å beneath it as cut"}, "method": {"name": "r²SCAN on a slab", "program": "dft", "known_error": "In our r²SCAN tests, work functions were 0.2 eV too low on average and up to 0.7 (37 faces of 16 crystals), and five elements' mean surface energies within 21% of measurement; compounds' are untested."}, "notes": ["The surface stress is rough: in our test on one face of a metal, it went from 0.8 to 1.9 N/m with the mesh and the thickness.", "The cut breaks 20.4 Hf–Ta (3.01 to 3.15 Å), 15.3 Ta–Ta (2.81 to 3.50 Å), 10.2 Ta–P (2.54 Å), 5.1 Hf–Hf (3.50 Å) and 5.1 Hf–P (2.73 Å) bonds per nm², for the two new faces together.", "The slab is bare and stoichiometric. A learned potential (PET-OMat) chose its cut and starting positions, from which r²SCAN relaxed it. A reconstruction may have been missed, and no other thickness was tried.", "The values leave out spin–orbit coupling."], "values": {"surface_energy_J_per_m2": 2.73, "work_function_eV": 3.72, "tensile_surface_stress_averaged_over_directions_N_per_m": 2.9, "outer_atoms_move_out_from_slab_middle_A": {"Hf": -0.23, "Ta": -0.06, "P": 0.08}}, "structure": {"cell": {"a": 3.503, "b": 9.871, "c": 7.952}, "sites": [["Hf", "4c", 0, 0.0432, 0.25], ["Ta", "8f", 0, 0.3527, 0.0534], ["P", "4c", 0, 0.7553, 0.25]], "relaxed_in": "r²SCAN", "starting_structure": "a calculated one from the Alexandria database", "slab": {"atoms": 48, "thickness_A": 10.5, "surface_cell": {"a": 7.95, "b": 9.87, "gamma": 90.0}}}, "ground_state": {"method": "r²SCAN", "program": "dft", "energy_above_hull_meV_per_atom": 3, "magnetic_order": "none"}, "run_times": {"this_property": ["The learned potential PET-OMat, first guess at the structure, which DFT may not use (8 atoms): 6 s on 4 vCPUs (AMD EPYC).", "The learned potential PET-OMat, screening and relaxations of candidate slabs, 3 runs (at most 112 atoms): from 28 s (1 face) to 2.7 min (13 faces) on 16 vCPUs (AMD EPYC), summing to 3.8 min.", "r²SCAN relaxation in a fixed cell, 3 runs (cell with vacuum): from 53 s (40 atoms, 25 k-points, 6 steps) to 72 s (48 atoms, 20 k-points, 5 steps) on 16 vCPUs (Intel Xeon), summing to 3.0 min.", "r²SCAN single point, 6 runs: from 14 s (8 atoms, 2,304 k-points) to 87 s (48 atoms, 42 k-points, cell with vacuum) on 16 vCPUs (Intel Xeon), summing to 5.6 min.", "Together these used 3.3 vCPU-hours.", "These runs were for 3 cuts of its faces together."]}}